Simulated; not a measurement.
{"formula": "C10H12Cl4MnN2", "space_group": "P-1", "property": "magnetocrystalline anisotropy and orbital moments", "method": {"name": "r²SCAN with spin–orbit coupling, in the projected form, by second variation", "program": "dft", "known_error": "On insulators with first-row d³ or high-spin d⁵ ions in our tests, it missed the measured anisotropy by up to 0.35 meV per magnetic atom. On eight of those in the DFT code, second variation missed by up to 0.13 meV, which was half of that crystal's measured value, and gave the wrong sign for one with a tiny anisotropy. r²SCAN has no unique form for spins that can tilt. On 60 random magnets with small cells, in the DFT code but with older PAW data and coarser k-meshes, the spin–orbit part in its multicollinear form, which we trust less, differed from the projected form's by a median of 21%, and had the other sign for 6. In the projected form, second variation came within 10% of self-consistent runs for 56 of the 58 of those that had both."}, "notes": ["These values belong to the calculated collinear order, which may well not be the real one, and another order would have others.", "The anisotropy is for 0 K, and includes the dipolar energy. We haven't tested the orbital moments against measurements.", "An element's sites are numbered as they come in the structure.", "The remaining notes are on the crystal's structure and ground state.", "Without a U, the gap in r²SCAN+rVV10 of a compound with moments on an open d shell can be several times too narrow.", "r²SCAN+rVV10 can choose the wrong magnetic order, or give one to a crystal that really has none."], "caution": "Some of these results are doubtful; see the notes after them.", "values": {"anisotropy_constant_MJ_per_m3": 0.0033, "anisotropy_energy_meV_per_magnetic_atom": 0.0074, "easy_axis": "[1 0.02 0.23]", "hard_axis": "[−0.20 1 0]", "direction_is_clear_of_the_known_error": false, "spin_magnetisation_T": 0.16, "orbital_moments_μB": {"spins along [1 0.02 0.23]": {"Mn": 0.005}, "spins along [3 0 −4]": {"Mn": 0.005}}}, "structure": {"cell": {"a": 7.549, "b": 7.941, "c": 12.203, "alpha": 89.22, "beta": 83.46, "gamma": 80.4}, "sites": [["N", "2i", 0.2055, 0.3346, 0.4153], ["N", "2i", 0.2482, 0.7384, 0.9248], ["H", "2i", 0.0254, 0.5807, 0.6593], ["H", "2i", 0.072, 0.8956, 0.3716], ["H", "2i", 0.0935, 0.5484, 0.9216], ["H", "2i", 0.1247, 0.9488, 0.1861], ["H", "2i", 0.1626, 0.2524, 0.1504], ["H", "2i", 0.1627, 0.1456, 0.8504], ["H", "2i", 0.2175, 0.7308, 0.5216], ["H", "2i", 0.263, 0.0935, 0.6368], ["H", "2i", 0.2818, 0.3965, 0.3581], ["H", "2i", 0.3483, 0.6551, 0.9567], ["H", "2i", 0.4036, 0.929, 0.9236], ["H", "2i", 0.4327, 0.2504, 0.4924], ["Mn", "2i", 0.4459, 0.6752, 0.2204], ["C", "2i", 0.0088, 0.1696, 0.5682], ["C", "2i", 0.0174, 0.0385, 0.1555], ["C", "2i", 0.04, 0.2069, 0.1358], ["C", "2i", 0.0279, 0.3436, 0.4076], ["C", "2i", 0.0743, 0.7393, 0.5157], ["C", "2i", 0.0971, 0.6818, 0.9048], ["C", "2i", 0.1421, 0.015, 0.8644], ["C", "2i", 0.1926, 0.1629, 0.5733], ["C", "2i", 0.2756, 0.8991, 0.9052], ["C", "2i", 0.2898, 0.2477, 0.4947], ["Cl", "2i", 0.1614, 0.602, 0.2001], ["Cl", "2i", 0.391, 0.3196, 0.9552], ["Cl", "2i", 0.4069, 0.9463, 0.3014], ["Cl", "2i", 0.4151, 0.5424, 0.6708]], "relaxed_in": "r²SCAN+rVV10", "starting_structure": "a measured one from the Crystallography Open Database"}, "ground_state": {"method": "r²SCAN+rVV10", "program": "dft", "energy_above_hull_meV_per_atom": 176, "magnetic_order": "ferromagnetic", "kind_of_order_is_decided_in_this_method": false}, "notes_on_the_results": {"notes": ["Spin–orbit coupling is added to the collinear state by second variation. In r²SCAN the spin moments within atomic spheres are Mn 4.24, Cl1 0.05, Cl2 0.05, Cl3 0.05, Cl4 0.05 μB. Without spin–orbit coupling, and on a rough k-mesh, the gap is about 2.3 eV.", "The easiest direction comes out as [1 0.02 0.23]. Spins along [3 0 −4] cost 0.0074 meV per magnetic atom more, and along [−0.20 1 0], the hardest, 0.0198. The barrier between the first two is K = 0.0033 MJ/m³. K is less than semilocal functionals usually miss by in an insulator, so which direction is easier isn't settled.", "In meV per magnetic atom, the energy along [3 0 −4] less that along [1 0.02 0.23] is made of +0.0098 from spin–orbit coupling in second variation and −0.0023 from the dipolar fields between the atoms (without a sample's shape). Half the change in each element's spin–orbit energy is N +0.0000, H +0.0000, Mn +0.0063, C +0.0000, Cl +0.0034. That splits what two elements cause together equally between them, and would add up to the first part if second order were exact.", "Orbital moments are means over a site's atoms, projected on orthogonalised (Löwdin) atomic orbitals, in second variation, and positive where parallel to the atom's spin.", "The anisotropy field 2|K|/M would be 0.051 T and the hardness 0.40, but no field, magnetic hardness or energy product is given as a value, since K's sign isn't settled.", "The dipolar part is summed over the spin density of the run without spin–orbit coupling. It leaves out each atom's field on itself, taking an atom to be all the points that lie nearest to it. With touching spheres as the atoms, it would be −0.0014 meV per magnetic atom, in place of −0.0023.", "In its projected form, r²SCAN sees the spin density only along the direction that is being tested, so a tilt of the spins away from that direction has no exchange field.", "The finest k-mesh has 144 points, with a smearing of 0.05 eV. The directions are compared by their free energies at that smearing. The PAW data and the cutoff, of 561 eV, are the defaults of the DFT code.", "The remaining notes are on the crystal's structure and ground state.", "Its volume ends 5% smaller than in the measured structure from which it began. The calculation leaves out thermal and zero-point expansion.", "The magnetic order is undecided, since the lowest states are too close to rank with confidence."]}, "run_times": {"this_property": ["r²SCAN single point (58 atoms, 18 k-points, spin-polarised): 40 s on 8 vCPUs (Intel Xeon).", "NumPy and SciPy, dipolar sum over the spin density: 91 s on 8 vCPUs (Intel Xeon).", "r²SCAN single point with force-theorem magnetic anisotropy, continued from the converged state, 2 runs (58 atoms, 18 k-points, spin-polarised): 2.5 min and 8.0 min (144-point k-mesh for the non-self-consistent bands) on 8 vCPUs (Intel Xeon).", "Together these used 1.7 vCPU-hours."]}}